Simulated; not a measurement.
{"formula": "Ca7Sn3N2", "space_group": "Cmmm", "property": "Mössbauer parameters", "of": {"nucleus": "119Sn"}, "method": {"name": "r²SCAN", "program": "dft", "known_error": "In our tests its isomer shifts missed 27 measured ones by 0.12 mm/s on average, and its splittings were typically a quarter off, and too large for tin(II)."}, "notes": ["The parameters are for atoms at rest. Velocities are for the γ ray of 23.87 keV. The splitting has the sign of eQVzz, for the excited level's tabulated quadrupole moment Q of −132 mb (Stone, IAEA, INDC(NDS)-0833, 2021). A site's number counts its element's sites in the structure's order.", "The isomer shift is against CaSnO₃ or SnO₂, from the density at the nucleus by a straight line that is fitted to the measured shifts of 27 sites. How well it ranks similar crystals hasn't been tested.", "Spin–orbit coupling is left out, which can move the gradients at and beside Sn. In our tests it moved some heavy elements' by next to nothing, and Bi's in Bi₂Se₃ by over half."], "values": {"sites": {"Sn1": {"isomer_shift_mm_per_s": 1.68, "quadrupole_splitting_mm_per_s": -0.33, "Vzz_1e21_V_per_m2": 3.79, "asymmetry": 0.56, "Vzz_axis": "along b"}, "Sn2": {"isomer_shift_mm_per_s": 2.03, "quadrupole_splitting_mm_per_s": 2.21, "Vzz_1e21_V_per_m2": -25.9, "asymmetry": 0.42, "Vzz_axis": "along c"}}, "mean_isomer_shift_mm_per_s": 1.91}, "structure": {"cell": {"a": 4.848, "b": 24.102, "c": 4.939}, "sites": [["Ca", "2a", 0, 0, 0], ["Ca", "4i", 0, 0.1976, 0], ["Ca", "4i", 0, 0.4026, 0], ["Ca", "4j", 0, 0.0945, 0.5], ["Sn", "2c", 0.5, 0, 0.5], ["Sn", "4j", 0, 0.2911, 0.5], ["N", "4i", 0, 0.1035, 0]], "relaxed_in": "r²SCAN", "starting_structure": "a calculated one from the Alexandria database"}, "ground_state": {"method": "r²SCAN", "program": "dft", "energy_above_hull_meV_per_atom": 0, "magnetic_order": "none"}, "notes_on_the_results": {"notes": ["By Löwdin's projections, Sn1's valence shell holds 1.39 s and 3.64 p electrons, of which the p orbital along the axis of Vzz holds 1.20 electrons, and the two across it 1.22 each on average; Sn2's valence shell holds 1.47 s and 3.11 p electrons, of which the p orbital along the axis of Vzz holds 1.30 electrons, and the two across it 0.90 each on average. These counts move charge from anions to cations, so they compare only between sites with like neighbours, and to about 0.03 electron. In our tests such counts followed large changes of a gradient, but not always those of about 10%. In a few test crystals an s electron was worth about +3.6 mm/s of shift, and a p electron −0.4."]}, "run_times": {"this_property": ["r²SCAN single point with electric field gradients (12 atoms, 640 k-points): 16 s on 16 vCPUs (AMD EPYC).", "r²SCAN single point with electric field gradients (12 atoms, 280 k-points): 30 s on 4 vCPUs (AMD EPYC).", "r²SCAN single point (12 atoms, 280 k-points): 37 s on 4 vCPUs (AMD EPYC).", "Together these used 8.7 vCPU-minutes."]}}